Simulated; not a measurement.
{"formula": "NbRu4Al3", "space_group": "Pmmm", "property": "relaxed structure and formation energy", "method": {"name": "r²SCAN", "program": "dft", "known_error": "On alloys and other crystals with few anions or none in our tests, it missed measured formation enthalpies by 0.05 eV per atom and volumes by 1.5% on average. Its competing phases and elements may have used any of our builds. Put on one zero, their energies agreed within 0.13 meV per atom in nine of ten, but about one magnetic run in fifty ended in another state."}, "notes": ["A learned potential took the relaxation's first steps, and DFT finished it. No distortion of lower symmetry was looked for, except any that an order of spins or orbitals brings, so the crystal may be unstable against one.", "The hull is built from a list of measured and predicted phases of these elements, in the same method. Most of those were relaxed by a learned potential and then loosely by DFT, which in a few left the potential's cell as it was.", "In our tests the cohesive energies of 22 transition metals missed by 0.4 eV per atom on average, and a compound carries its elements' errors in proportion.", "The states at the Fermi level are averaged over about 0.1 eV.", "A label such as Ru1 counts that element's sites, in the structure's order.", "The formation energy is relative to bcc Nb, hcp Ru and fcc Al.", "Our list of phases has no other structure of this formula, so none was compared."], "values": {"formation_energy_eV_per_atom": -0.696, "energy_above_hull_meV_per_atom": 41, "cohesive_energy_eV_per_atom": 6.0, "band_gap_eV": 0.0, "states_at_fermi_level_per_eV_per_atom": 0.5, "unenhanced_sommerfeld_coefficient_mJ_per_K2_per_mol_of_atoms": 1.17, "density_g_per_cm3": 8.61, "volume_Å3_per_atom": 13.94, "magnetic_order": "none", "dimensions_of_bonding": 3, "is_polar": false, "nearest_neighbours_Å": {"Ru–Al": 2.57, "Nb–Ru": 2.63}, "neighbours": {"Nb": "8 Ru at 2.63 Å, 4 Al at 3.05 Å and 2 Nb at 3.07 Å", "Ru1": "4 Nb at 2.63 Å, 4 Al at 2.66 Å and 6 Ru (4 at 3.02 and 2 at 3.07 Å)", "Ru2": "8 Al (4 at 2.57 and 4 at 2.63 Å) and 6 Ru (4 at 3.00 and 2 at 3.07 Å)", "Ru3": "6 Al (2 at 2.61 and 4 at 2.64 Å), 2 Nb at 2.63 Å and 6 Ru (2 at 3.00, 2 at 3.02 and 2 at 3.07 Å)", "Al1": "8 Ru (4 at 2.61 and 4 at 2.63 Å) and 6 Al (4 at 2.97 and 2 at 3.07 Å)", "Al2": "8 Ru (2 at 2.57, 4 at 2.64 and 2 at 2.66 Å), 4 Al (2 at 2.97 and 2 at 3.07 Å) and 2 Nb at 3.05 Å"}, "lowest_mixture_of_other_formulas": [{"formula": "NbRu6Al5", "space_group": "Immm", "share_of_atoms": 0.75, "formation_energy_eV_per_atom": -0.734, "structure_is_from": "Alexandria"}, {"formula": "Ru2NbAl", "space_group": "Fm-3m", "share_of_atoms": 0.25, "formation_energy_eV_per_atom": -0.749, "structure_is_from": "the Materials Project"}], "energy_above_that_mixture_meV_per_atom": 41}, "structure": {"cell": {"a": 3.07, "b": 4.283, "c": 8.482}, "sites": [["Nb", "1a", 0, 0, 0], ["Ru", "1f", 0.5, 0.5, 0], ["Ru", "1h", 0.5, 0.5, 0.5], ["Ru", "2s", 0.5, 0, 0.2515], ["Al", "1c", 0, 0, 0.5], ["Al", "2r", 0, 0.5, 0.2567]], "relaxed_in": "r²SCAN", "before_relaxation": {"source": "a calculated one from the Alexandria database", "space_group": "Pmmm", "cell": {"a": 3.102, "b": 4.312, "c": 8.533}, "sites": [["Nb", "1a", 0, 0, 0], ["Ru", "1f", 0.5, 0.5, 0], ["Ru", "1h", 0.5, 0.5, 0.5], ["Ru", "2s", 0.5, 0, 0.2524], ["Al", "1c", 0, 0, 0.5], ["Al", "2r", 0, 0.5, 0.2563]]}}, "notes_on_the_results": {"notes": ["No lower state came from starting with parallel or opposed spins."]}, "run_times": {"relaxation_and_ground_state": ["The learned potential PET-MAD, first guess at the structure, which DFT may not use (8 atoms): 10 s on 4 vCPUs (Intel Xeon).", "r²SCAN single point, 10 runs (8 atoms): from 7 s (288 k-points, light settings) to 18 s (288 k-points, spin-polarised, light settings) on 4 vCPUs, summing to 1.8 min.", "r²SCAN single point, 4 runs (16 atoms, spin-polarised, light settings): from 7 s (168 k-points) to 22 s (160 k-points) on 16 vCPUs, summing to 50 s.", "r²SCAN relaxation (8 atoms, 324 k-points, 5 steps): 6 s on 16 vCPUs (AMD EPYC).", "r²SCAN single point with band energies (8 atoms, 420 k-points, bands at 342 k-points): 6 s on 16 vCPUs (AMD EPYC).", "Together these used 24 vCPU-minutes."]}}